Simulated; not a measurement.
{"property": "core-level binding energies and their shifts (XPS)", "surface": "AlN(0001), with three F for every four top Al atoms", "species": "aniline (aniline), adsorbed whole. Its N is bonded to 1 Al of the surface. It donates 2 hydrogen bonds. Within the slab 7 Al–F bonds opened and 2 Al–F bonds formed.", "structure_from": "r²SCAN+rVV10 in our DFT code relaxed it, after a search with a learned potential. It's the lowest structure found in which the adsorbate stays whole, and its reactions, which may lead lower, weren't searched for. In that functional it lies at -3.61 eV from the clean slab and the free adsorbate.", "series": ["Core levels after adsorption of aniline on F-ended (0001) faces of semiconductors, changing the compound", "Core levels after adsorption of aniline on AlN(0001), changing how the surface is ended"], "slab": "The slab was cut from the bulk crystal, with 4 bilayers, and H on three in four of the back's N atoms, which fills its bands. The lowest 2 bilayers and those H are held. The top's arrangement is the lowest in DFT of several that annealing with the learned potential PET-MAD-S proposed. Here its cell has 49 N, 48 Al, 16 H, 9 F and 6 C in all, on 1.00 nm², which makes 1.00 of the added species per nm². The slab is undoped, so the field of the crystal's spontaneous polarisation isn't screened by carriers. Its lowest empty level lies at its back, which narrows its gap and can take an adsorbate's electron. In the pattern that was calculated for this cell, two F in three lean into uneven bridges.", "definition": "A binding energy is the energy that takes one electron out of that atom's core shell, with the other electrons relaxed and the nuclei held, as in the main line of an X-ray photoelectron spectrum (XPS). It counts from the clean face's vacuum level, with the substrate's own lines held where they are on the clean face, as spectra are aligned in practice. A measured spectrum counts from the sample's Fermi level, and so lies several eV lower, so it's the distances between the lines here, the substrate's included, that compare with one. A shift is this line less the other, so that a positive one is a higher binding energy. Its initial-state part is the change in the depth of the shell's Kohn–Sham level without a hole, and its final-state part is the rest, which is negative where the hole is better screened. Satellites, multiplets and vibrations are left out.", "method": "Plane-wave PAW DFT in VASP 6.6.1, in r²SCAN, HSE06 and PBEsol, all on that one structure, with a cutoff of 450 eV, real-space projectors, Gaussian smearing of 0.05 eV, the Γ point, and the Coulomb kernel cut off across the vacuum. The PAW files are N_GW, Al_GW, H, F and C. Each energy is the difference of two self-consistent total energies, with and without the hole (ΔSCF). The hole is spherical and has no spin, and the rest of the core is frozen. The runs have no spin. The electron leaves the slab. Our own classical correction turns the thin slab, with a hole in every cell, into a thick solid with one hole. It treats the hole as a charge in a layered dielectric (after Komsa and Pasquarello, Phys. Rev. Lett. 110, 095505, 2013), whose permittivity is the slab's own answer to a field in r²SCAN. With a hole the bands' fillings are held, with few or no empty bands, so VASP's warnings of too few bands and of their order are expected. The energy is minimised until a step gains under 3 meV, or for at most 16 steps (twice, if those still gain over 30), in PBEsol from the ground state's orbitals, and then in each other functional from the last one's. That aims at the state which grows out of the ground state, though where the hole pulls an empty level down, electrons can drift into it. Charges are Bader's, from critic2, and count the hole's own. They're only a rough guide to a shift, since a hole makes its atom's basin swell, and the border between two atoms of one element moves easily. So a species' gain of Bader electrons overstates what the hole draws from the slab, most of all where its atom is bonded to the surface. A bond here is a distance within about 0.4 Å of the sum of two covalent radii.", "scale": "The calculation gives only differences, so each functional is made to match one measured line of each element, which no shift depends on: N 1s at 405.52 eV in NH3 gas (as given by Jana and Herbert, 2023); C 1s at 290.84 eV in CH4 gas (as given by Wang and Chong, 2025); Al 2p3/2 at 72.7 eV from the Fermi level in aluminium (as given by Preobrajenski et al., 2021), with HSE06 made to match r²SCAN on AlCl3 gas instead; F 1s at 694.31 eV in HF gas (as given by Beach, 1985). ", "known_errors": "Our lab check was on OH, water and small molecules on oxides, half of them on TiO₂. r²SCAN missed 14 measured shifts between two lines of one element in one sample by 0.30 eV on average, or 11% of their mean size (HSE06 by 0.31 eV and PBEsol by 0.29 eV), and by 1.1 at most, and had the right sign in 14 of the 14 of 0.2 eV or more. It missed 4 distances between lines of unlike elements by 0.34 eV on average, or 0.16% (HSE06 by 0.26 eV and PBEsol by 0.53 eV), and by 0.5 at most. That met our own marks. It had no case like this one, with such a species on this sort of substrate, so these values' errors may be larger. The scale of Al is set in a metallic crystal, and carries over to other materials less well. On such scales r²SCAN's binding energies of gases were off from measurements by -0.1 to +0.1 eV for Sn, -1.2 to -0.3 eV for Ti, -1.1 to -0.3 eV for Cr, +0.3 to +0.4 eV for Fe and +0.2 to +0.9 eV for Co (at most 0.3%), and no other element was tested. A distance between such a line and another element's has that error too, and shifts between like compounds should be surer. On the molecules by which we chose the PAW files, r²SCAN's shifts differed on average from those of all-electron PySCF, whose whole core relaxes, by 0.04 eV for N (1%; 8 molecules; 0.02 eV in the final-state part alone), 0.05 eV for C (1%; 10 molecules; 0.03 eV in the final-state part alone), 0.15 eV for Al (6%; 6 molecules; 0.09 eV in the final-state part alone) and 0.03 eV for F (3%; 8 molecules; 0.01 eV in the final-state part alone). In tests on a few insulators and semiconductors, a line moved by 0.03 eV on average and 0.16 at most with the holes twice as far apart, at the same coverage (21 holes, in PBEsol); by 0.03 eV on average and 0.10 at most with a thicker slab (9 holes, in PBEsol); by 0.01 eV on average and 0.08 at most with a finer k-mesh (15 holes, in PBEsol); by 0.03 eV on average and 0.13 at most with a cutoff of 600 eV and exact projectors (9 holes, in r²SCAN). Between our thin slabs of one compound, the distance of the substrate's own lines from each other varies by up to about 0.4 eV (0.7 in SrTiO₃). No shift of a surface species from a free molecule was checked against measurements, and such a one also has the error of the face's vacuum level. The lines are for this coverage, and include the field of the species in the other cells. In three PBEsol tests outside metals, a quarter of the coverage moved a line by 0.14 to 0.37 eV, or 14 to 27% of the species' change to the vacuum level. A line also depends on its structure: bonds 0.02 Å shorter moved one molecule's Hf 4f by 0.22 eV.", "substrate": {"about": "Its own lines are of a hole on one atom near the clean slab's middle, which is only 5 Å under its outermost atoms, moved by their initial-state shifts to the mean of that element's atoms there.", "doubt": "This polar slab has a field of its own, which tilted the inner levels by about 0.38 eV a bilayer in a PBEsol test of one ending. That lowers the top's lines against the substrate's own by roughly 0.55 eV, which isn't taken out, and can be most of a shift.", "binding_energy_eV": {"Al 2p3/2": {"r²SCAN": 80.04, "HSE06": 80.06, "PBEsol": 79.88}, "N 1s": {"r²SCAN": 403.33, "HSE06": 403.48, "PBEsol": 403.47}}, "standard_deviation_of_those_atoms'_levels_in_r²SCAN_eV": {"Al": 0.25, "N": 0.09}, "electronic_permittivity_in_the_slab's_middle_in_r²SCAN": 4.3, "change_of_the_vacuum_level_from_the_clean_face's_in_r²SCAN_eV": -0.3}, "lines": [{"line": "N 1s", "atom": "N1", "which_is": "N in aniline, bonded to 2 H and C, and to Al of the surface", "atoms_like_it_with_itself": 1, "bond_lengths_ang": {"H": [1.03, 1.03], "C": [1.43], "surface Al": [1.97]}, "hydrogen_bonds": ["donated to F, 2.17 Å from the H", "donated to F, 2.17 Å from the H"], "height_over_the_clean_face's_outermost_heavy_atom_ang": 0.1, "binding_energy_eV": {"r²SCAN": 407.0, "HSE06": 407.11, "PBEsol": 406.92}, "shifts": [{"from": "the substrate's own line", "eV": {"r²SCAN": 3.67, "HSE06": 3.62, "PBEsol": 3.45}, "initial-state_part_in_r²SCAN_eV": 2.58, "final-state_part_in_r²SCAN_eV": 1.09}, {"from": "free aniline's N bonded to 2 H and C", "eV": {"r²SCAN": 1.71, "HSE06": 1.83, "PBEsol": 1.61}, "initial-state_part_in_r²SCAN_eV": 3.09, "final-state_part_in_r²SCAN_eV": -1.38}], "in_r²SCAN": {"bader_charge_without_and_with_the_hole_e": [-1.47, -1.4], "species'_gain_of_bader_electrons_with_the_hole": 0.18, "correction_for_the_hole's_images_already_included_eV": 3.31}}, {"line": "C 1s", "atom": "C2", "which_is": "C in aniline, bonded to 2 C and N", "atoms_like_it_with_itself": 1, "bond_lengths_ang": {"C": [1.41, 1.41], "N": [1.43]}, "height_over_the_clean_face's_outermost_heavy_atom_ang": 0.4, "binding_energy_eV": {"r²SCAN": 292.73, "HSE06": 292.91, "PBEsol": 292.72}, "shifts": [{"from": "free aniline's C bonded to N and 2 C", "eV": {"r²SCAN": 1.4, "HSE06": 1.5, "PBEsol": 1.32}, "initial-state_part_in_r²SCAN_eV": 3.03, "final-state_part_in_r²SCAN_eV": -1.63}], "in_r²SCAN": {"bader_charge_without_and_with_the_hole_e": [0.15, -0.86], "species'_gain_of_bader_electrons_with_the_hole": 0.23, "correction_for_the_hole's_images_already_included_eV": 3.36}}, {"line": "C 1s", "atom": "C3", "which_is": "C in aniline, bonded to H and 2 C", "atoms_like_it_with_itself": 1, "bond_lengths_ang": {"H": [1.08], "C": [1.39, 1.39]}, "height_over_the_clean_face's_outermost_heavy_atom_ang": 1.6, "binding_energy_eV": {"r²SCAN": 290.81, "HSE06": 290.91, "PBEsol": 290.85}, "shifts": [{"from": "free aniline's C bonded to H and 2 C (the one at 289.69 eV in r²SCAN, 1.39 and 1.39 Å from its heavy neighbours)", "eV": {"r²SCAN": 1.12, "HSE06": 1.16, "PBEsol": 1.08}, "initial-state_part_in_r²SCAN_eV": 2.22, "final-state_part_in_r²SCAN_eV": -1.1}], "in_r²SCAN": {"bader_charge_without_and_with_the_hole_e": [0.15, -1.2], "species'_gain_of_bader_electrons_with_the_hole": 0.17, "correction_for_the_hole's_images_already_included_eV": 3.48}}, {"line": "C 1s", "atom": "C4", "which_is": "C in aniline, bonded to H and 2 C", "atoms_like_it_with_itself": 4, "bond_lengths_ang": {"H": [1.09], "C": [1.41, 1.41]}, "height_over_the_clean_face's_outermost_heavy_atom_ang": 0.6, "binding_energy_eV": {"r²SCAN": 291.2, "HSE06": 291.32, "PBEsol": 291.24}, "shifts": [{"from": "free aniline's C bonded to H and 2 C (the one at 289.86 eV in r²SCAN, 1.39 and 1.40 Å from its heavy neighbours)", "eV": {"r²SCAN": 1.34, "HSE06": 1.4, "PBEsol": 1.28}, "initial-state_part_in_r²SCAN_eV": 2.51, "final-state_part_in_r²SCAN_eV": -1.17}], "in_r²SCAN": {"bader_charge_without_and_with_the_hole_e": [-0.31, -1.38], "species'_gain_of_bader_electrons_with_the_hole": 0.19, "correction_for_the_hole's_images_already_included_eV": 3.38}}, {"line": "Al 2p3/2", "atom": "Al5", "which_is": "surface Al bonded to 3 N, and to N of the species", "atoms_like_it_with_itself": 1, "bond_lengths_ang": {"N": [1.84, 1.88, 1.88], "species N": [1.97]}, "height_over_the_clean_face's_outermost_heavy_atom_ang": -1.9, "binding_energy_eV": {"r²SCAN": 80.1, "HSE06": 80.11, "PBEsol": 79.92}, "shifts": [{"from": "the substrate's own line", "eV": {"r²SCAN": 0.06, "HSE06": 0.06, "PBEsol": 0.04}, "initial-state_part_in_r²SCAN_eV": -0.05, "final-state_part_in_r²SCAN_eV": 0.11}], "in_r²SCAN": {"bader_charge_without_and_with_the_hole_e": [2.4, 2.7], "correction_for_the_hole's_images_already_included_eV": 3.07}}, {"line": "F 1s", "atom": "F6", "which_is": "surface F bonded to Al", "atoms_like_it_with_itself": 4, "bond_lengths_ang": {"Al": [1.66]}, "height_over_the_clean_face's_outermost_heavy_atom_ang": -0.1, "binding_energy_eV": {"r²SCAN": 690.33, "HSE06": 690.27, "PBEsol": 690.3}, "in_r²SCAN": {"bader_charge_without_and_with_the_hole_e": [-0.85, -0.01], "correction_for_the_hole's_images_already_included_eV": 3.23}}, {"line": "F 1s", "atom": "F7", "which_is": "surface F bonded to Al", "atoms_like_it_with_itself": 2, "bond_lengths_ang": {"Al": [1.67]}, "height_over_the_clean_face's_outermost_heavy_atom_ang": -0.1, "binding_energy_eV": {"r²SCAN": 690.71, "HSE06": 690.65, "PBEsol": 690.69}, "in_r²SCAN": {"bader_charge_without_and_with_the_hole_e": [-0.85, -0.02], "correction_for_the_hole's_images_already_included_eV": 3.25}}, {"line": "Al 2p3/2", "atom": "Al8", "which_is": "surface Al bonded to 3 N", "atoms_like_it_with_itself": 2, "bond_lengths_ang": {"N": [1.85, 1.87, 1.87]}, "height_over_the_clean_face's_outermost_heavy_atom_ang": -1.8, "binding_energy_eV": {"r²SCAN": 80.6, "HSE06": 80.66, "PBEsol": 80.43}, "shifts": [{"from": "the substrate's own line", "eV": {"r²SCAN": 0.56, "HSE06": 0.6, "PBEsol": 0.55}, "initial-state_part_in_r²SCAN_eV": 0.62, "final-state_part_in_r²SCAN_eV": -0.06}], "in_r²SCAN": {"bader_charge_without_and_with_the_hole_e": [2.37, 2.45], "correction_for_the_hole's_images_already_included_eV": 3.09}}, {"line": "Al 2p3/2", "atom": "Al9", "which_is": "surface Al bonded to F and 3 N", "atoms_like_it_with_itself": 3, "bond_lengths_ang": {"F": [1.66], "N": [1.9, 1.9, 1.92]}, "height_over_the_clean_face's_outermost_heavy_atom_ang": -1.7, "binding_energy_eV": {"r²SCAN": 79.71, "HSE06": 79.73, "PBEsol": 79.54}, "shifts": [{"from": "the substrate's own line", "eV": {"r²SCAN": -0.33, "HSE06": -0.33, "PBEsol": -0.34}, "initial-state_part_in_r²SCAN_eV": -0.74, "final-state_part_in_r²SCAN_eV": 0.41}], "in_r²SCAN": {"bader_charge_without_and_with_the_hole_e": [2.43, 2.78], "range_of_the_like_atoms'_initial-state_shifts_from_this_one_eV": [-0.01, 0.13], "correction_for_the_hole's_images_already_included_eV": 3.06}}], "agreement_of_the_functionals": {"shifts_whose_sign_they_agree_on": 7, "shifts_whose_sign_they_disagree_on": 0, "other_shifts_within_0.1_eV_of_zero_in_one_or_more": 1, "their_mean_span": "0.11 eV, or 9% of the shifts' mean size"}, "clean_face's_top_atoms'_binding_energies_in_r²SCAN_eV": ["F bonded to Al, 0.0 Å deep: 690.78", "Al bonded to 3 N and 2 F, 1.7 Å deep: 81.33", "N bonded to 4 Al, 2.5 Å deep: 402.88", "N bonded to 4 Al, 2.2 Å deep: 403.39", "F bonded to 2 Al, 0.5 Å deep: 692.13", "Al bonded to F and 3 N, 1.7 Å deep: 80.08", "Al bonded to F and 3 N, 1.8 Å deep: 80.69"], "structure": {"about": "In Å, with z along the outward normal. The atoms with lines are numbered, and the rest of the species and the slab's nearest atoms follow.", "cell_ang": [[10.752, 0.0, 0.0], [-5.376, 9.311, 0.0], [0.0, 0.0, 23.0]], "atoms": ["N1 0.00 0.00 0.00", "C2 0.69 1.20 0.35", "C3 1.97 3.42 1.47", "C4 2.09 1.19 0.50", "Al5 -0.07 -0.12 -1.96", "F6 -2.55 4.40 -0.16", "F7 -2.64 1.38 -0.17", "Al8 2.64 1.46 -1.89", "Al9 -2.73 4.55 -1.80", "C 2.71 2.30 1.11", "C 0.64 3.50 1.11", "C -0.02 2.41 0.50", "H -0.97 -0.01 0.33", "H 0.47 -0.85 0.33", "H 2.64 0.25 0.45", "H 3.78 2.26 1.29", "H 2.45 4.24 1.98", "H 0.07 4.40 1.29", "H -1.11 2.41 0.45", "Al -2.78 1.46 -1.83", "N -0.95 -1.65 -2.49", "N 4.40 1.48 -2.44", "N 1.75 -0.08 -2.44", "N 1.76 3.04 -2.36", "N -0.95 1.47 -2.44", "N -3.62 6.10 -2.45", "N -3.64 3.01 -2.45", "N -0.92 4.55 -2.44", "F -2.86 7.72 -0.17", "F -2.54 -1.42 -0.18", "F 0.05 -2.91 -0.18", "F 0.00 6.08 -0.17", "F 5.27 3.04 -0.17", "F 2.85 4.94 -0.23", "Al -0.05 3.01 -1.89", "F 5.09 -0.01 -0.16", "N -3.66 -0.08 -2.45", "N -0.05 -0.08 -4.94", "Al -0.95 -1.65 -4.35", "Al -0.95 1.47 -4.34", "Al 1.75 -0.09 -4.34", "Al -2.73 7.63 -1.83", "Al 1.75 3.03 -4.31"]}, "run_times": ["the ground state of a slab in VASP, in PBEsol and then r²SCAN and then HSE06, with its answer to a field (128 atoms): 770 s on 16 vCPUs (Intel Xeon).", "a core hole of a slab in VASP, in PBEsol and then r²SCAN and then HSE06, 9 runs (128 atoms): 305 to 529 s each on 16 vCPUs (AMD EPYC, Intel Xeon)."]}